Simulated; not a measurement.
{"formula": "BiCO3", "space_group": "R-3m", "property": "phonon spectrum", "method": {"name": "harmonic phonons by finite displacements in r²SCAN+rVV10", "program": "The DFT code for the forces and phonopy 4.13 for the interpolation, with our own scripts for the force constants and sums", "known_error": "In our tests of r²SCAN on insulators without moments, the highest optical frequency at Γ, without any longitudinal shift, was typically 1.3% from the measured one (91 crystals) and the entropy at 298 K 1.2% (62), with nine in ten within about 6 and 4%, but one soft polar mode was 30% too low."}, "notes": ["The force constants are from frozen waves at 4 distinct wavevectors, on a superlattice that is at least 10 Å across.", "The LO–TO splitting is from Born charges and ε∞ found by perturbation theory with r²SCAN.", "The optical frequencies at Γ are without the shift of the longitudinal modes.", "The sums over the modes are given whether or not the crystal survives to each temperature, and leave out anharmonicity and thermal expansion.", "An instability between the calculated wavevectors could be missed, as could a weak one to a uniform strain.", "The Debye temperature is that of a Debye spectrum with the same mean frequency, and can lie far from the usual one, which rests on the sound waves.", "The dispersion's lines are in the reciprocal axes of the conventional cell, and run from Γ up to the wave that doubles the primitive cell. A point with * is interpolated, which is least sure for the lowest branches, and can make a real mode imaginary. At ζ = 0 the longitudinal modes have their shift for that direction.", "Wavevectors q are in the reciprocal axes of the conventional cell.", "The vibrations are calculated without spin–orbit coupling, which can shift them with such heavy atoms.", "The remaining notes are on the crystal's structure and ground state.", "Without spin–orbit coupling, a wide gap in r²SCAN+rVV10 of an oxide of Bi is typically within about 10% of the measured edge of absorption.", "With spin–orbit coupling a gap in r²SCAN+rVV10 is usually too narrow, so it needn't be nearer the real one than the gap without."], "caution": "Some of these results are doubtful; see the notes after them.", "values": {"has_imaginary_modes": false, "highest_frequency_cm-1": 1533, "optical_frequencies_at_gamma_cm-1": [42, 42, 75, 75, 77, 77, 112, 126, 166, 166, 184, 192, 201, 204, 204, 697, 697, 699, 699, 816, 829, 1090, 1090, 1476, 1476, 1480, 1480], "highest_longitudinal_frequency_at_gamma_cm-1": 1528, "frequencies_at_zone_boundary_cm-1": {"q = (0, 0, 3/2)": [28, 28, 30, 30, 54, 68, 68, 83, 83, 114, 139, 139, 155, 185, 190, 197, 223, 223, 697, 697, 699, 699, 817, 833, 1090, 1090, 1462, 1462, 1496, 1496], "q = (1/2, 0, 1/2)": [38, 45, 55, 85, 118, 122, 124, 132, 134, 140, 164, 176, 200, 219, 222, 224, 273, 284, 708, 710, 735, 740, 814, 829, 1081, 1081, 1458, 1464, 1486, 1533], "q = (0, 1/2, 1)": [46, 46, 48, 105, 112, 125, 127, 128, 131, 136, 142, 190, 209, 212, 220, 223, 270, 277, 708, 710, 736, 739, 814, 830, 1081, 1081, 1449, 1476, 1497, 1498]}, "dispersion_cm-1": {"(ζ, 0, 0)": {"ζ = 0": [0, 0, 0, 42, 42, 75, 75, 77, 112, 126, 166, 166, 184, 192, 201, 204, 204, 273, 697, 697, 699, 720, 816, 829, 1090, 1090, 1476, 1480, 1480, 1528], "ζ = 3/4*": [39, 44, 49, 79, 95, 101, 117, 118, 127, 141, 147, 187, 201, 203, 203, 214, 221, 233, 702, 705, 715, 722, 816, 831, 1085, 1085, 1460, 1477, 1479, 1514], "ζ = 3/2": [46, 46, 48, 105, 112, 125, 127, 128, 131, 136, 142, 190, 209, 212, 220, 223, 270, 277, 708, 710, 736, 739, 814, 830, 1081, 1081, 1449, 1476, 1497, 1498]}, "(ζ, ζ, 0)": {"ζ = 0": [0, 0, 0, 42, 42, 75, 75, 77, 112, 126, 166, 166, 184, 192, 201, 204, 204, 273, 697, 697, 699, 720, 816, 829, 1090, 1090, 1476, 1480, 1480, 1528], "ζ = 1/3*": [45, 76, 81, 82, 103, 108, 130, 133, 155, 186, 189, 207, 212, 221, 233, 235, 238, 242, 718, 718, 731, 736, 814, 829, 1080, 1080, 1456, 1478, 1493, 1501], "ζ = 1/2": [46, 46, 48, 105, 112, 125, 127, 128, 131, 136, 142, 190, 209, 212, 220, 223, 270, 277, 708, 710, 736, 739, 814, 830, 1081, 1081, 1449, 1476, 1497, 1498]}, "(0, 0, ζ)": {"ζ = 0": [0, 0, 0, 42, 42, 75, 75, 77, 77, 126, 154, 166, 166, 184, 192, 201, 204, 204, 697, 697, 699, 699, 818, 829, 1090, 1090, 1476, 1476, 1480, 1480], "ζ = 3/4*": [16, 16, 37, 38, 38, 70, 70, 81, 81, 120, 150, 150, 155, 185, 191, 199, 215, 215, 697, 697, 699, 699, 818, 831, 1090, 1090, 1467, 1467, 1491, 1491], "ζ = 3/2": [28, 28, 30, 30, 54, 68, 68, 83, 83, 114, 139, 139, 155, 185, 190, 197, 223, 223, 697, 697, 699, 699, 817, 833, 1090, 1090, 1462, 1462, 1496, 1496]}}, "density_of_states": {"bin_width_cm-1": 100, "percent_of_modes": [15, 28, 17, 0, 0, 0, 1, 13, 7, 0, 7, 0, 0, 0, 10, 3]}, "mean_frequency_cm-1": 509, "mean_frequency_by_element_cm-1": {"Bi": 85, "C": 1002, "O": 485}, "debye_temperature_of_the_mean_frequency_K": 976, "widest_gap_cm-1": 413, "branch_groups": [{"branches": 18, "range_cm-1": [0, 284], "kinetic_energy_percent": {"O": 60, "Bi": 33}}, {"branches": 4, "range_cm-1": [697, 741], "kinetic_energy_percent": {"O": 93}}, {"branches": 1, "range_cm-1": [814, 818], "kinetic_energy_percent": {"C": 78, "O": 22}}, {"branches": 1, "range_cm-1": [829, 833], "kinetic_energy_percent": {"C": 79, "O": 21}}, {"branches": 2, "range_cm-1": [1080, 1090], "kinetic_energy_percent": {"O": 100}}, {"branches": 4, "range_cm-1": [1449, 1533], "kinetic_energy_percent": {"C": 73, "O": 27}}], "zero_point_energy_meV_per_atom": 94.6, "vibrational_free_energy_meV_per_atom": {"50 K": 94, "100 K": 91, "200 K": 77, "298 K": 57, "600 K": -38, "1000 K": -213}, "vibrational_entropy_J_per_K_mol_atoms": {"50 K": 3.2, "100 K": 8.6, "200 K": 17.1, "298 K": 23.2, "600 K": 36.3, "1000 K": 47.6}, "isochoric_heat_capacity_J_per_K_mol_atoms": {"50 K": 5.3, "100 K": 10.3, "200 K": 14.2, "298 K": 16.5, "600 K": 20.9, "1000 K": 23.1}, "isochoric_specific_heat_at_298_K_J_per_g_K": 0.306, "mean_on_site_force_constant_N_per_m": {"Bi": 121, "C": 900, "O": 384}, "rms_displacement_along_one_axis_at_298_K_Å": {"Bi": 0.105, "C": 0.103, "O": 0.124}, "rms_displacement_along_one_axis_at_0_K_Å": {"Bi": 0.035, "C": 0.055, "O": 0.067}, "rms_displacement_by_axis_at_298_K_Å": {"Bi": {"c": 0.115, "perpendicular to c": 0.1}, "C": {"c": 0.128, "perpendicular to c": 0.087}, "O": {"c": 0.164, "perpendicular to c": 0.099}}}, "structure": {"cell": {"a": 5.049, "c": 18.066}, "sites": [["Bi", "6c", 0, 0, 0.0857], ["C", "6c", 0, 0, 0.4153], ["O", "18h", 0.1467, 0.8533, 0.4157]], "relaxed_in": "r²SCAN+rVV10", "starting_structure": "a calculated one from the Alexandria database"}, "ground_state": {"method": "r²SCAN+rVV10", "program": "dft", "energy_above_hull_meV_per_atom": 63, "magnetic_order": "none"}, "notes_on_the_results": {"notes": ["The zone's boundary is listed only where a wave doubles the cell. The softest mode there has 64% of its kinetic energy on Bi and 29% on O, and moves the atoms mostly perpendicular to c.", "The displacements are rough, since they rest on long waves that slide layers, chains or molecules past one another.", "The remaining notes are on the crystal's structure and ground state.", "The crystal's relaxation began in space group C2/m with 10 atoms in the primitive cell, and ended within 0.03 Å of the higher symmetry of space group R-3m."]}, "run_times": {"this_property": ["r²SCAN+rVV10 single point (10 atoms, 200 k-points): 9 s on 4 vCPUs (AMD EPYC).", "r²SCAN+rVV10 single point, 30 runs: from 8 s (10 atoms, 200 k-points) to 15 s (20 atoms, 100 k-points) on 16 vCPUs (AMD EPYC), summing to 5.5 min.", "r²SCAN DFPT permittivity and Born charges with their ground state (10 atoms, 108 k-points, further k-points of its own for the field's response): 30 s on 16 vCPUs (AMD EPYC).", "phonopy, phonon spectrum and thermal properties from given force constants (10 atoms): 3 s on 4 vCPUs (AMD EPYC).", "phonopy, phonon density of states from given force constants (10 atoms): 2 s on 4 vCPUs (AMD EPYC).", "phonopy, phonon dispersion from given force constants (10 atoms): 1 s on 4 vCPUs (AMD EPYC).", "Together these used 97 vCPU-minutes."]}}